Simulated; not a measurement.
{"material": "amorphous As₂₉Ge₂₈S₃₀Se₁₃", "family": "infrared chalcogenide glasses", "design": {"base": "As", "second": "Ge", "second_percent": 28, "third": "S", "third_percent": 30, "fourth": "Se", "fourth_percent": 13}, "nominal_atomic_percent": {"As": 29.0, "Ge": 28.0, "S": 30.0, "Se": 13.0}, "method": "One cell of this glass, which learned potentials quenched from the melt and DFT then relaxed. One cell's values scatter about the glass's. The melts were cooled under a load, which was chosen to bring six trial glasses near their measured densities. So fast a quench leaves more disorder than a real glass has, and the composition may really crystallise or unmix. VASP then calculated the cells in r²SCAN+rVV10 at one k-point, without spin. A cell counts as relaxed if no force is over 0.15 eV/Å. A learned potential proposes how the ions follow a strain or a field, and directions in which it slides are pinned. That can leave one cell's modulus a fifth too high. The moduli are Voigt's averages, an upper bound. Neighbours are counted within 0.4 Å of the sum of their covalent radii but not across four-membered rings, and their means are over the atoms. The mean bond length averages each kind of bond's median. The formation energy is from the elements' crystals and molecules, whose runs had their own cutoff and k-meshes, with no correction. The electrons' responses are plain r²SCAN's. The spectrum is of independent electrons on a finer mesh, with the empty bands raised by HSE06's shift. Tauc's line is fitted where α is 100,000 to 400,000 per cm. The index is at 1550 nm, from that spectrum alone. The index leaves out the defects' absorption, below the Tauc gap or under 0.25 eV in r²SCAN. A nearly gapless cell's index can be a fifth from the others'.", "check_against_measurements": {"summary": "Against measurements on chalcogenide films and glasses, this method's mean error, and its root-mean-square error in a change, were: density 3% low and 4% (32 cases, and 1 with no value); Young's modulus 14% low and 20% (32 cases); index 7% high and 11% (18 cases); dielectric constant κ 4% high and 24% (8 cases, and 2 with no value); Tauc gap 22% low and 29% (27 cases). Over amorphous materials of all sorts, they were 1% high and 2% for 50 bond lengths, and 1% high and 13% for 53 coordination numbers. Between like materials the Tauc gap did no better than predicting no change. There were too few cases to judge dielectric constant κ. No formation energy or thermal conductivity was compared.", "properties": {"density": {"bar": "met", "least_change_taken_as_resolved": "10%"}, "Young's modulus": {"bar": "missed, with an error in a change of 20%, against a bar of 13% and 44% for predicting no change", "least_change_taken_as_resolved": "22%"}, "refractive index": {"bar": "missed, with an error in a change of 11%, against a bar of 3.5% and 22% for predicting no change", "least_change_taken_as_resolved": "13%"}, "mean bond length": {"bar": "missed, with an error in a change of 2.7% among films, against a bar of 2% and 22% for predicting no change", "least_change_taken_as_resolved": "4%"}, "mean coordination number": {"bar": "missed, with an error in a change of 13% (15% among films), against a bar of 10% and 69% for predicting no change", "least_change_taken_as_resolved": "17%"}}, "failed": {"Tauc gap, between like materials": "an error in a change of 29%, against a bar of 9% and 24% for predicting no change"}}, "atoms_in_the_cell": {"As": 30, "Ge": 29, "S": 31, "Se": 13}, "density_g_per_cm3": 3.932, "youngs_modulus_gpa": 27.473, "mean_coordination": 2.854, "mean_bond_length_angstrom": 2.368, "formation_energy_ev_per_atom": -0.122, "bulk_modulus_gpa": 19.17, "shear_modulus_gpa": 10.892, "failures": [], "structure_from_the_learned_potential": {"cubic_cell_side_angstrom": 13.882, "positions_angstrom": {"As": [[3.667, 1.429, 8.698], [1.32, 2.197, 8.88], [6.416, 0.981, 11.384], [0.821, 4.521, 6.23], [9.43, 3.157, 3.859], [9.8, 10.322, 4.972], [7.874, 8.885, 4.419], [1.596, 8.947, 11.086], [8.891, 12.93, 10.426], [7.784, 5.563, 6.362], [2.937, 5.636, 11.115], [4.802, 3.467, 9.607], [0.986, 12.484, 11.007], [7.581, 8.009, 6.683], [2.087, 0.311, 12.424], [8.99, 5.837, 9.367], [2.769, 4.763, 2.472], [5.992, 5.248, 4.648], [3.286, 5.305, 8.674], [12.259, 12.493, 8.057], [3.676, 3.48, 11.855], [9.265, 4.052, 1.595], [10.734, 11.489, 11.169], [6.348, 2.514, 13.395], [9.869, 5.293, 5.019], [7.961, 11.315, 8.742], [2.701, 10.655, 7.555], [0.752, 6.639, 11.592], [8.38, 1.836, 0.765], [7.382, 12.814, 12.38]], "Ge": [[7.057, 3.039, 4.388], [2.645, 8.552, 8.815], [9.479, 3.654, 11.881], [0.031, 0.124, 9.251], [5.811, 11.136, 11.512], [3.416, 8.599, 12.717], [3.056, 7.225, 2.588], [0.258, 4.863, 2.858], [11.224, 9.683, 9.4], [0.551, 9.4, 6.531], [3.544, 9.708, 4.253], [4.048, 0.278, 10.92], [12.631, 13.082, 11.833], [10.514, 10.066, 13.173], [13.451, 11.386, 0.857], [9.089, 6.981, 3.393], [9.947, 8.325, 7.518], [2.667, 1.444, 4.397], [13.587, 2.541, 5.356], [2.785, 12.529, 2.077], [7.598, 0.035, 6.367], [1.398, 5.724, 13.873], [10.758, 9.965, 2.749], [10.952, 0.132, 5.22], [1.563, 2.392, 11.303], [5.588, 13.865, 3.458], [12.904, 4.62, 10.808], [10.19, 6.969, 11.347], [2.784, 3.953, 4.806]], "S": [[12.568, 12.372, 5.913], [5.013, 12.486, 1.78], [2.165, 11.454, 3.906], [2.069, 8.038, 4.433], [9.603, 13.601, 7.138], [4.235, 0.058, 5.194], [10.75, 6.303, 8.069], [9.17, 8.292, 12.836], [0.047, 3.492, 12.545], [4.461, 4.434, 6.186], [5.079, 9.973, 13.317], [12.217, 0.99, 10.578], [13.294, 5.896, 1.124], [1.787, 11.435, 0.373], [6.903, 2.15, 6.445], [12.733, 9.701, 13.427], [4.47, 7.207, 8.499], [12.045, 8.042, 10.716], [4.104, 11.965, 10.371], [10.853, 7.787, 2.262], [4.554, 6.756, 12.154], [11.233, 8.766, 5.768], [13.289, 2.81, 3.11], [0.877, 7.521, 7.93], [13.248, 10.499, 8.668], [9.888, 1.767, 12.945], [5.797, 2.101, 2.753], [11.11, 5.213, 12.512], [2.035, 8.049, 0.676], [1.021, 0.765, 5.711], [6.834, 9.816, 10.015]], "Se": [[9.728, 3.56, 9.548], [7.649, 13.003, 4.157], [13.497, 6.001, 4.82], [12.453, 13.473, 0.282], [9.454, 11.121, 1.112], [4.653, 10.154, 6.246], [12.97, 10.812, 3.073], [2.05, 0.878, 2.128], [4.972, 8.625, 2.662], [11.704, 2.106, 6.612], [7.624, 5.832, 1.861], [6.233, 12.881, 8.009], [7.308, 4.471, 12.366]]}}, "structure_relaxed_by_dft": {"cubic_cell_side_angstrom": 13.912, "positions_angstrom": {"As": [[3.609, 1.459, 8.712], [1.29, 2.268, 8.934], [6.412, 1.036, 11.427], [0.76, 4.506, 6.272], [9.491, 3.16, 3.801], [9.843, 10.275, 4.994], [7.873, 8.926, 4.342], [1.673, 9.027, 11.134], [8.91, 12.991, 10.564], [7.717, 5.541, 6.301], [2.976, 5.757, 11.037], [4.801, 3.48, 9.594], [0.898, 12.6, 11.125], [7.477, 7.966, 6.559], [2.085, 0.398, 12.481], [9.033, 5.656, 9.327], [2.765, 4.738, 2.529], [5.984, 5.146, 4.576], [3.293, 5.307, 8.595], [12.431, 12.483, 8.101], [3.654, 3.618, 11.85], [9.201, 4.103, 1.557], [10.803, 11.558, 11.213], [6.364, 2.652, 13.397], [9.828, 5.312, 5.009], [7.979, 11.362, 8.88], [2.741, 10.721, 7.584], [0.819, 6.737, 11.583], [8.337, 1.859, 0.761], [7.386, 12.92, 12.503]], "Ge": [[7.121, 2.97, 4.347], [2.64, 8.572, 8.779], [9.623, 3.679, 11.954], [13.907, 0.195, 9.335], [5.816, 11.209, 11.631], [3.469, 8.646, 12.773], [3.054, 7.218, 2.625], [0.257, 4.872, 2.854], [11.248, 9.863, 9.139], [0.522, 9.528, 6.637], [3.594, 9.692, 4.3], [4.033, 0.308, 10.953], [12.564, 13.195, 11.973], [10.548, 10.152, 13.181], [13.48, 11.407, 0.87], [9.062, 6.997, 3.376], [9.789, 8.175, 7.642], [2.654, 1.449, 4.417], [13.565, 2.534, 5.355], [2.782, 12.529, 2.109], [7.65, 13.868, 6.412], [1.417, 5.763, 13.88], [10.811, 9.915, 2.767], [10.985, 13.911, 5.281], [1.524, 2.474, 11.358], [5.595, 13.826, 3.5], [12.867, 4.719, 10.773], [10.195, 7.091, 11.204], [2.742, 3.945, 4.866]], "S": [[12.652, 12.328, 5.941], [5.013, 12.48, 1.792], [2.211, 11.473, 3.96], [2.05, 8.076, 4.43], [9.644, 13.49, 7.206], [4.241, 0.081, 5.24], [10.692, 6.052, 7.923], [9.235, 8.364, 12.813], [13.835, 3.526, 12.518], [4.497, 4.29, 6.201], [5.103, 10.026, 13.436], [12.148, 1.022, 10.604], [13.337, 5.928, 1.119], [1.791, 11.469, 0.376], [7.016, 2.1, 6.426], [12.777, 9.754, 13.413], [4.46, 7.221, 8.34], [12.031, 8.119, 10.509], [4.106, 12.013, 10.459], [10.85, 7.74, 2.214], [4.633, 6.849, 12.092], [11.173, 8.695, 5.881], [13.286, 2.808, 3.105], [0.828, 7.565, 7.963], [13.61, 10.597, 8.712], [10.003, 1.822, 13.1], [5.84, 2.003, 2.724], [11.162, 5.371, 12.489], [2.087, 8.058, 0.665], [0.981, 0.75, 5.697], [6.826, 9.886, 10.124]], "Se": [[9.948, 3.422, 9.65], [7.628, 12.903, 4.221], [13.554, 6.03, 4.818], [12.531, 13.556, 0.431], [9.508, 11.133, 1.161], [4.718, 10.191, 6.278], [13.057, 10.698, 3.069], [2.073, 0.86, 2.151], [5.02, 8.565, 2.718], [11.686, 2.032, 6.614], [7.493, 5.802, 1.93], [6.257, 12.916, 8.095], [7.432, 4.521, 12.298]]}}, "run_times": ["melt and quench on a learned NEP in LAMMPS, and an anneal on PET-MAD-S 1.6, 6 runs (97 to 103 atoms): 898 to 1,710 s each on 4 vCPUs (AMD EPYC, Intel Xeon).", "r²SCAN+rVV10 relaxation in VASP, 6 runs (97 to 103 atoms): 378 to 1,705 s each on 16 vCPUs (AMD EPYC).", "r²SCAN response to a field in VASP, 4 runs (97 to 103 atoms): 1,575 to 2,744 s each on 16 vCPUs (AMD EPYC).", "r²SCAN+rVV10 force constants in VASP, 4 runs (97 to 103 atoms): 593 to 791 s each on 16 vCPUs (AMD EPYC).", "r²SCAN+rVV10 elastic constants in VASP, 6 runs (97 to 103 atoms): 781 to 1,662 s each on 16 vCPUs (AMD EPYC, Intel Xeon).", "HSE06 levels in VASP, 4 runs (97 to 103 atoms): 140 to 217 s each on 16 vCPUs (AMD EPYC, Intel Xeon).", "r²SCAN optical spectrum in VASP, 4 runs (97 to 103 atoms): 457 to 819 s each on 16 vCPUs (AMD EPYC, Intel Xeon)."]}